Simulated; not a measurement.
{"formula": "Y3Al2Si4", "space_group": "C2/m", "property": "optical response and colour of a metal", "method": {"name": "r²SCAN", "program": "dft", "known_error": "In our tests on 21 metals, its reflectance near 633 nm missed the measured one by 4 percentage points in the median, but by 19 to 28 in copper, TiN and AuAl₂, and in an earlier test by 38 in VN."}, "notes": ["The spectrum is that of independent particles, without local fields or spin–orbit coupling. The free electrons' damping isn't calculated, but taken as 0.1 eV. The transitions between bands are smeared by 0.1 eV, and their lifetimes, which would smooth peaks and dips, are left out.", "A reflectance is a flat surface's at normal incidence, and the colour is that of its mirror reflection in daylight. They and ε are means over polarisations. The film is free-standing and has that mean ε, and the sunlight is AM1.5G. The sphere is far smaller than the wavelength, and a value for a range is a mean over photon energy.", "The lowest plasmon is taken as the first energy at which ε₁ rises through zero with an ε₂ under 2, or under 5 if that zero is sharp. The strongest peak of energy loss can lie far higher. Over 8 eV ε₁ often grazes zero, so the plasmon can be many eV wide, and another zero could have counted. Its energy hasn't been tested against measurement."], "values": {"unscreened_plasma_energy_of_free_electrons_eV": 4.08, "least_unscreened_plasma_energy_over_polarisations_eV": 3.42, "polarisation_of_plasmon_and_onset": "in the direction in which the crystal conducts best", "lowest_plasmon_eV": 15.29, "interband_onset_eV": null, "reflectance_percent": {"450 nm": 53, "550 nm": 61, "633 nm": 63, "650 nm": 63}, "permittivity_at_633_nm": {"ε1": -7.4, "ε2": 23}, "interband_ε2": {"0.5 eV": 73, "0.75 eV": 51, "1 eV": 41, "1.25 eV": 35, "1.5 eV": 31, "2 eV": 22, "3 eV": 12, "5 eV": 9.1}, "plasmonic_quality_−ε1/ε2_at_633_nm": 0.32, "colour_CIELAB": {"L*": 82, "a*": -1, "b*": 7, "C*": 7}, "sunlight_absorbed_by_an_opaque_piece_percent": 38, "daylight_through_a_10_nm_film_percent": 23, "width_of_hyperbolic_range_eV": 0.0, "absorption_of_a_small_sphere_in_water_um2_per_um3": {"400 to 700 nm": 17, "700 to 1350 nm": 4.2}, "mean_interband_ε2_from_800_to_2500_nm": 44}, "structure": {"cell": {"a": 10.712, "b": 4.159, "c": 8.17, "beta": 102.56}, "sites": [["Y", "2a", 0, 0, 0], ["Y", "4i", 0.3358, 0, 0.3291], ["Al", "4i", 0.387, 0, 0.7229], ["Si", "4i", 0.0597, 0, 0.3925], ["Si", "4i", 0.279, 0, 0.9506]], "relaxed_in": "r²SCAN", "starting_structure": "a calculated one from the Alexandria database"}, "ground_state": {"method": "r²SCAN", "program": "dft", "energy_above_hull_meV_per_atom": 57, "magnetic_order": "none"}, "notes_on_the_results": {"notes": ["The free electrons' plasma energy is 4.08 eV (4.6 along b, 4.1 at 33° from a and 3.4 at 45° from c). The plasmon is given for light polarised in the direction in which the crystal conducts best. That polarisation's ε₁ first rises through zero at 3.31 eV, but with an ε₂ of 12 that is too damped to count as a plasmon. The lowest zero that is sharp, or has little loss, is the plasmon at 15.29 eV.", "For light polarised in the direction in which the crystal conducts best, the ε₂ of the transitions between bands is already over 1 at 0.3 eV, the lowest energy that is looked at, so no onset is given. A clear window, in which it stays under 1 just above the plasmon, is looked for only where the plasmon lies under 5 eV.", "At 633 nm, depending on the polarisation, the reflectance runs from 57 to 66%, a contrast of 9 points.", "The absorption of a small sphere of it in water has no strong, clear peak between 0.5 and 5 eV, but rises to 55 μm² per μm³ by 5 eV. The sphere's plasmon needs ε₁ near −3.5 and a small ε₂.", "From 0.88 eV to 1.83 eV, ε₁ is negative for one polarisation and positive for another, and that is the widest of several such stretches. But to count as hyperbolic it has to be larger in size than ε₂ in both, and no such range is 0.05 eV wide. Within that stretch it comes nearest at 1.40 eV, where ε is −12 + 36i along b and 3.8 + 28i at 45° from a."]}, "run_times": {"this_property": ["r²SCAN single point with independent-particle optics (9 atoms, 384 k-points, 96 bands, k·p interpolation between the k-points): 42 s on 16 vCPUs (AMD EPYC)."]}}